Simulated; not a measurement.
{"material": "amorphous ZrO₂", "defect": "interstitial Li", "method": "These results are calculated by density functional theory, in the hybrid HSE06 unless a key names another functional. The film is modelled by 6 periodic cells, with no surface, which were chosen from 12 for a low energy and a wide gap. First the learned potential PET-MAD-S 1.6 quenched them from the melt at about 70 K/ps, with springs to keep hot anions from pairing. r²SCAN then aged each by keeping whichever of over 100 local disturbances lowered it, and r²SCAN+rVV10 relaxed it to zero stress. Plain r²SCAN then relaxed its atoms once more. Each site is a random hollow of a cell. The film only relaxes about the defect, and isn't melted or annealed with it, so an impurity that was there during growth may be bonded otherwise. The search can move the defect by a bond or more, and to another place at each charge. Our plane-wave PAW DFT code relaxed each charge at fixed volume and spin, first in r²SCAN (500 eV) from distorted starts and from the neighbouring charges' structures, and then in HSE06 (450 eV) from the best of those, at Γ. Spin–orbit coupling and zero-point motion are left out. Charged cells have Kumagai and Oba's correction, and vertical levels that of Gake et al., both in our own code, with the film's dielectric constants from perturbation theory in r²SCAN, at Γ in one to three of its cells.", "known_error": "In our tests, mostly on vacancies, H and main-group guests in oxides and nitrides, a site's thermodynamic level in HSE06 moved by 0.05 eV in VASP at the same structures (root mean square), by 0.2 in a cell four times as large, and by 0.2 with 60% more starts, which moved a mean of six sites by 0.1. Most hardly moved, and a few by 1 eV or more. Those starts moved HSE06's vertical levels by 0.4 eV, and formation energies in both HSE06 and r²SCAN by 0.2, apart from two sites in Si₃N₄. Where we compared them, HSE06's gaps of such cells lay from about 1.5 eV under measured ones (SiO₂ and AlN) to about 1 over (Nb₂O₅), so whether a level near an edge is in a real film's gap isn't settled.", "check_against_measurements": "In HSE06, eleven vertical levels in amorphous oxides were 0.9 eV from measured absorption, photoemission and detrapping energies (root mean square), which misses our bar of 0.6, though an absorption also has the attraction that these leave out. The error in a change was 1.2 eV, against 2.1 for predicting none. HSE06's thermodynamic levels in two silicate glasses failed against redox potentials in melts: under 80% of pairs were in order, and changes were worse than predicting none. A melt compensates each charge and these cells don't, and the errors follow the defect's charge, by about 1 eV for each unit.", "definitions": "A level is the Fermi level at which two relaxed charges are equal in energy, whatever barrier lies between them. A vertical level keeps the atoms of its first charge, and has no attraction between electron and hole. Each method's edges are its own highest filled and lowest empty levels of the same cell with nothing added. They can be tail states, and they and the film's own traps can lie on the miscoordinated atoms that a fast quench leaves. U is the level at which a charge gains an electron less that at which it loses one. It is given only at sites where every carrier is on or beside the defect, and the spin on the Li changes in both steps with no bond between anions made or broken, so its mean needn't be the difference of the mean levels. A carrier counts as spread if under about half of it lies in a sphere of 15 atoms' volume. So small a cell can't hold a shallow, hydrogen-like state. A state with no unpaired electron is spin-restricted. Each method has its own state of each charge, which is the lowest that it found, except that one with a spread carrier has to be 0.7 eV lower to count, and one with a carrier trapped elsewhere 0.5 eV. Charges that weren't tried can be lower, as the film itself can trap further carriers. A bond is any contact within 0.45 Å of the covalent radii's sum that no third atom bridges at over 80°. Formation energies have the Fermi level at the method's own valence edge, and exchange atoms with bcc Li. They leave out what the glass itself gained, where undoing the defect shows a gain. If the Li held all the change, its formal valence would be the charge. An atom's spin or share is that in its Voronoi cell.", "charges_tried": ["+1", "0"], "site": "2 of 6", "place_angstrom": [7.33, 2.32, 7.32], "the_host_cells_atoms_by_number_of_bonds_in_r2scan": {"O": {"2": 3, "3": 43, "4": 26}, "Zr": {"5": 1, "6": 15, "7": 16, "8": 4}}, "structure_before_relaxing_made_from_the_r2scan_host": {"lattice_angstrom": [[10.861, 0.151, -0.11], [0.15, 10.76, 0.045], [-0.113, 0.045, 11.464]], "positions_angstrom": {"O1": [0.73, 4.31, 7.29], "O2": [6.19, 6.11, 2.67], "O3": [8.78, 1.59, 7.95], "O4": [4.35, 8.71, 2.46], "O5": [4.2, 3.57, 3.59], "O6": [9.13, 3.8, 9.23], "O7": [7.6, 9.47, 9.8], "O8": [1.07, 7.69, 3.89], "O9": [5.86, 8.81, 6.15], "O10": [7.68, 1.45, 10.52], "O11": [7.83, 4.8, 4.19], "O12": [6.76, 4.52, 10.33], "O13": [4.13, 9.44, 11.27], "O14": [4.54, 1.29, 11.32], "O15": [1.92, 7.58, 10.97], "O16": [0.41, 2.26, 9.18], "O17": [2.06, 2.89, 0.31], "O18": [6.11, 3.83, 1.19], "O19": [1.89, 5.22, 5.14], "O20": [6.24, 3.5, 5.52], "O21": [0.19, 0.56, 0.43], "O22": [4.6, 7.07, 7.99], "O23": [7.41, 7.14, 4.8], "O24": [0.77, 10.2, 3.79], "O25": [3.66, 10.44, 4.67], "O26": [0.07, 10.2, 6.84], "O27": [3.08, 10.4, 7.68], "O28": [3.69, 4.33, 6.91], "O29": [3.76, 1.9, 5.94], "O30": [10.2, -0.07, 9.42], "O31": [2.92, 2.02, 8.66], "O32": [1.68, 2.32, 4.25], "O33": [6.6, 6.89, 9.81], "O34": [0.8, 1.76, 6.66], "O35": [5.22, 6.02, 5.3], "O36": [10.17, 5.62, 4.28], "O37": [10.24, 1.79, 2.98], "O38": [8.07, 9.63, 7.39], "O39": [2.84, 6.3, 2.16], "O40": [9.06, 10.29, 1.9], "O41": [8.75, 6.04, 10.92], "O42": [6.71, 9.46, 3.83], "O43": [2.85, 5.44, 9.22], "O44": [2.15, 10.86, 10.16], "O45": [7.63, 2.49, 3.04], "O46": [9.8, 7.99, 6.16], "O47": [0.65, 5.04, 10.47], "O48": [8.58, 4.92, 1.79], "O49": [0.96, 8.74, 9.03], "O50": [7.55, 6.92, 7.42], "O51": [1.6, 6.89, 7.17], "O52": [6.26, 4.65, 7.89], "O53": [5.37, 1.07, 2.92], "O54": [9.03, 4.99, 6.86], "O55": [10.57, 6.73, 1.85], "O56": [10.1, 6.87, 8.51], "O57": [10.09, 3.06, 0.39], "O58": [6.09, 0.96, 6.67], "O59": [9.24, 8.35, 3.64], "O60": [0.41, 4.04, 2.4], "O61": [6.71, 10.44, 1.16], "O62": [7.72, 7.58, 1.28], "O63": [10.16, 8.82, 0.2], "O64": [8.83, 10.87, 4.72], "O65": [4.8, 6.33, 11.43], "O66": [9.67, 2.81, 5.3], "O67": [4.3, 3.73, 10.22], "O68": [3.55, 7.81, 4.91], "O69": [1.77, 8.99, 1.58], "O70": [2.76, 0.76, 2.15], "O71": [5.67, 1.89, 8.96], "O72": [5.43, 10.08, 8.53], "Zr73": [6.92, 5.76, 0.53], "Zr74": [5.48, 7.71, 4.08], "Zr75": [2.1, 3.29, 6.04], "Zr76": [3.45, 6.35, 6.39], "Zr77": [9.7, 1.86, 10.3], "Zr78": [2.2, 3.52, 9.95], "Zr79": [5.98, 2.73, 10.94], "Zr80": [10.01, 8.99, 7.95], "Zr81": [4.66, 10.47, 6.44], "Zr82": [8.51, 6.56, 3.11], "Zr83": [-0.11, 6.03, 6.3], "Zr84": [7.44, 0.43, 2.96], "Zr85": [0.94, 1.93, 1.68], "Zr86": [8.24, 5.58, 8.99], "Zr87": [4.92, 5.52, 9.45], "Zr88": [8.14, 9.26, 0.3], "Zr89": [8.09, 9.03, 5.37], "Zr90": [9.41, 3.56, 3.41], "Zr91": [4.7, 10.61, 1.38], "Zr92": [6.38, 8.25, 8.31], "Zr93": [7.22, 0.53, 8.55], "Zr94": [1.25, 6.65, 9.27], "Zr95": [5.25, 2.88, 7.09], "Zr96": [7.05, 5.39, 6.02], "Zr97": [2.51, 9.1, 3.61], "Zr98": [10.63, 8.91, 2.32], "Zr99": [10.33, 5.08, 0.46], "Zr100": [10.6, 0.93, 4.9], "Zr101": [3.9, 0.38, 9.58], "Zr102": [9.94, 3.18, 7.4], "Zr103": [0.9, 9.53, 11.03], "Zr104": [3.56, 7.54, 0.77], "Zr105": [1.12, 0.43, 8.23], "Zr106": [6.09, 3.96, 3.24], "Zr107": [1.28, 5.77, 3.23], "Zr108": [3.61, 1.68, 3.81], "Li109": [7.33, 2.32, 7.32]}}, "gap_in_hse06_ev": 5.35, "gap_in_r2scan_ev": 4.2, "levels": [{"charges": "+1/0", "above_valence_edge_in_hse06_ev": 4.49, "below_conduction_edge_in_hse06_ev": 0.86, "above_valence_edge_in_r2scan_ev": 3.64, "notes_on_hse06": ["Here a carrier lies mainly on the film's atoms beyond the defect's first neighbours at charge 0, in a trap that the film has anyway or that the defect made."]}], "states_in_hse06": [{"charge": "+1", "unpaired_electrons": 0, "lowest_of_the_charges_tried_at_fermi_levels": "below 4.49 eV", "formation_energy_in_r2scan_ev": -5.09, "correction_included_in_hse06_ev": 0.13, "bonds_of_the_added_Li": "O at 2.03, O at 2.06, O at 2.11, O at 2.12, O at 2.15 Å", "unpaired_electrons_tried_in_either_method": [0], "starts": {"HSE06": 1, "r²SCAN": 7}, "largest_force_ev_per_angstrom": 0.008, "relaxed_positions_of_atoms_that_moved_over_0.15_angstrom": {"O3": [8.6, 1.64, 7.65], "O5": [4.35, 3.51, 3.62], "O20": [6.4, 3.41, 5.63], "O32": [1.79, 2.44, 4.2], "Li109": [7.71, 1.83, 5.74]}}, {"charge": "0", "unpaired_electrons": 1, "carriers": "some trapped elsewhere in the film", "lowest_of_the_charges_tried_at_fermi_levels": "above 4.49 eV", "formation_energy_in_r2scan_ev": -1.45, "bonds_of_the_added_Li": "O at 1.99, O at 2.01, O at 2.04, O at 2.13, O at 2.17 Å", "atoms_with_most_spin": [{"atom": "Zr101", "spin": 0.31, "from_the_added_atom_angstrom": 5.3, "bonds": "O at 2.06, O at 2.08, O at 2.10, O at 2.15, O at 2.18, O at 2.29 Å"}, {"atom": "Zr81", "spin": 0.26, "from_the_added_atom_angstrom": 3.9, "bonds": "O at 2.03, O at 2.04, O at 2.07, O at 2.14, O at 2.29, O at 2.33 Å"}], "unpaired_electrons_tried_in_either_method": [1], "starts": {"HSE06": 2, "r²SCAN": 15}, "largest_force_ev_per_angstrom": 0.026, "relaxed_positions_of_atoms_that_moved_over_0.15_angstrom": {"O3": [8.49, 1.78, 7.52], "O5": [4.39, 3.5, 3.54], "O7": [7.9, 9.28, 9.66], "O13": [3.57, 9.4, 11.49], "O14": [4.61, 1.18, 11.18], "O15": [1.89, 7.48, 11.08], "O20": [6.39, 3.45, 5.57], "O26": [-0.09, 10.16, 6.86], "O30": [9.87, 0.12, 9.18], "O31": [2.87, 2.31, 8.39], "O32": [1.84, 2.52, 4.27], "O39": [2.82, 6.17, 2.24], "O44": [2.14, 11.02, 10.02], "O49": [0.85, 8.85, 9.19], "O53": [5.36, 0.96, 2.8], "O61": [6.67, 10.21, 1.04], "O63": [10.35, 8.91, 0.2], "O69": [1.77, 8.94, 1.74], "Zr80": [9.81, 8.99, 8.16], "Zr84": [7.37, 0.31, 2.85], "Zr88": [8.3, 9.2, 0.23], "Zr101": [3.87, 0.69, 9.22], "Zr103": [1.3, 9.57, 11.17], "Zr104": [3.54, 7.41, 0.91], "Zr105": [0.97, 0.36, 8.18], "Li109": [7.69, 1.88, 5.68]}}]}